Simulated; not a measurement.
{"formula": "Y2Cu4Ga3Al", "space_group": "P-4m2", "property": "plasma frequency and Fermi velocity", "method": {"name": "r²SCAN", "program": "The DFT code and BoltzTraP2 26.3.1", "known_error": "In our tests on 28 metals, its plasma frequencies missed the measured ones by 13% in the median and were mostly too high, most of all in the magnets Fe and FeSn, at 1.7 and 2.6 times the measured."}, "notes": ["BoltzTraP2 interpolated the bands from 765 irreducible k-points. The sums over the Fermi surface are at 300 K, without spin–orbit coupling. The plasma frequency is Drude's, unscreened. All electrons are taken to have one mean free path λ, which isn't calculated. Correlations that make electrons heavier are left out."], "values": {"plasma_frequency_eV": 5.89, "rms_fermi_velocity_1e5_m_per_s": 7.17, "resistivity_times_mean_free_path_1e-16_ohm_m2": 10.7, "lowest_plasma_frequency_eV": 5.72, "highest_plasma_frequency_eV": 5.97, "resistivity_times_mean_free_path_along_best_axis_1e-16_ohm_m2": 9.93, "resistivity_times_mean_free_path_along_worst_axis_1e-16_ohm_m2": 12.7}, "structure": {"cell": {"a": 4.076, "c": 10.128}, "sites": [["Y", "2g", 0, 0.5, 0.2455], ["Cu", "1a", 0, 0, 0], ["Cu", "1b", 0.5, 0.5, 0], ["Cu", "2g", 0, 0.5, 0.6358], ["Ga", "1c", 0.5, 0.5, 0.5], ["Ga", "2g", 0, 0.5, 0.8703], ["Al", "1d", 0, 0, 0.5]], "relaxed_in": "r²SCAN", "starting_structure": "a calculated one from the Alexandria database"}, "ground_state": {"method": "r²SCAN", "program": "dft", "energy_above_hull_meV_per_atom": 7, "magnetic_order": "none"}, "notes_on_the_results": {"notes": ["The plasma frequency is 5.97 eV in the ab plane and 5.72 along c, with a root mean square of 5.89. On their own k-mesh, these sums have 0.43 states per eV and atom at the Fermi level.", "The resistivity times λ is 9.93 × 10⁻¹⁶ Ω m² in the ab plane and 12.7 along c, with a harmonic mean of 10.7."]}, "run_times": {"this_property": ["r²SCAN single point with band energies (10 atoms, 256 k-points, bands at 56 k-points): 23 s on 4 vCPUs (AMD EPYC).", "r²SCAN single point with band energies, 6 runs (10 atoms, 256 k-points): from 9 s (bands at 135 k-points) to 28 s (bands at 765 k-points) on 16 vCPUs (AMD EPYC), summing to 2.2 min.", "BoltzTraP2, band interpolation and Boltzmann transport, 4 runs (10 atoms): from 8 s (6 bands, 56 irreducible k-points) to 15 s (7 bands, 765 irreducible k-points) on 4 vCPUs (AMD EPYC), summing to 42 s.", "Together these used 39 vCPU-minutes."]}}